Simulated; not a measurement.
{"formula": "Cs2PdI2Cl4", "space_group": "I4/mmm", "property": "lattice thermal conductivity", "of": {"temperature_K": 300}, "method": {"name": "the phonons' Boltzmann equation by relaxation times, with three-phonon and isotope scattering, and wave-like tunnelling between branches, on forces from r²SCAN+rVV10", "program": "The DFT code and phono3py 4.13, with our own scripts for the force constants", "known_error": "In our tests near 300 K, some in PBEsol, crystals that were too anharmonic for this method or had imaginary modes came out at 0.3 to 4 times the measured value."}, "notes": ["Wavevectors q are in the reciprocal axes of the conventional cell.", "The values leave out spin–orbit coupling.", "The remaining notes are on the crystal's structure and ground state.", "With spin–orbit coupling a gap in r²SCAN+rVV10 is usually too narrow, so it needn't be nearer the real one than the gap without."], "caution": "Some of these results are doubtful; see the notes after them.", "values": {"conductivity_W_per_m_K": null}, "structure": {"cell": {"a": 8.082, "c": 8.817}, "sites": [["Cs", "4d", 0, 0.5, 0.25], ["Pd", "2a", 0, 0, 0], ["I", "4e", 0, 0, 0.3391], ["Cl", "8h", 0.2026, 0.2026, 0]], "relaxed_in": "r²SCAN+rVV10", "starting_structure": "a measured one from the Crystallography Open Database"}, "ground_state": {"method": "r²SCAN+rVV10", "program": "dft", "energy_above_hull_meV_per_atom": 0, "magnetic_order": "none"}, "notes_on_the_results": {"notes": ["The conductivity isn't settled, since the fitted force constants give imaginary phonons, among them one of 16i cm⁻¹ at q = (5/7, 0, 0) (in the Brillouin zone of I4/mmm), moving the atoms mostly along c, with 73% of its kinetic energy on I and 21% on Pd, so the crystal may be unstable at 0 K in this method, though the error from the fit or the k-points can be as large in a soft mode.", "With the imaginary modes simply left out, phono3py gives 0.52 W/(m K) at 300 K, as a mean over directions, with principal values from 0.47 to 0.62. That is by relaxation times and tunnelling, and without four-phonon scattering. It may be far off, and counts as no value. In our test in DFT, five real crystals with modes of up to 110i cm⁻¹ came out at 0.3 to 1.9 times their measured conductivities.", "A separate calculation of its harmonic spectrum, by frozen waves, found no imaginary mode at its own wavevectors.", "The remaining notes are on the crystal's structure and ground state.", "In our tests on compounds of Rh, Ir, Pd, Pt or Au with oxygen or a halogen, so narrow a gap in r²SCAN+rVV10 was typically 45 to 65% narrower than HSE06's, which may itself be too wide."]}, "run_times": {"this_property": ["Drawing of randomly displaced supercells: 1 s on 4 vCPUs (Intel Xeon).", "r²SCAN+rVV10 single point, 2 runs (45 atoms): 3 s (6 k-points) and 3 s (9 k-points) on one H100 GPU.", "r²SCAN+rVV10 single point, 41 runs: from 11 s (36 atoms, 4 k-points) to 2.1 min (45 atoms, 6 k-points) on 4 vCPUs, summing to 21 min.", "r²SCAN+rVV10 single point, 47 runs: from 6 s (27 atoms, 9 k-points) to 48 s (45 atoms, 2×2×2 k-mesh) on 16 vCPUs, summing to 12 min.", "r²SCAN DFPT permittivity and Born charges with their ground state (9 atoms, 5×5×5 k-mesh, 11×11×11 k-mesh for the density and further k-points of its own for the field's response): 5.2 min on 16 vCPUs (Intel Xeon).", "phono3py, harmonic phonons, after a fit of force constants to given forces (9 atoms, 1,134 q-points): 19 s on 16 vCPUs (AMD EPYC).", "phono3py, phonon Boltzmann transport by relaxation times with three-phonon scattering, after a fit of force constants to given forces (9 atoms, 1,134 q-points): 2.4 min on 16 vCPUs (AMD EPYC).", "Together these used 6.8 vCPU-hours and 6 s of an H100."]}}